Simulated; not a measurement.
{"formula": "Sc2Mg3Al3", "space_group": "P-6m2", "property": "Bader charges", "method": {"name": "r²SCAN, with Bader's analysis of the density", "program": "our DFT code", "known_error": "In our tests on over 100 crystals, our DFT code's and VASP's mean charges of an element differed by 0.01 e in the median, and by about 0.3 e at most, in perchlorates, where our DFT code's match a calculation with all the electrons."}, "notes": ["A Bader charge is not an oxidation state: in a salt it's usually smaller, and in an alloy it also counts how the atoms share the space.", "Our own script averages the atoms' charges, and gives any maximum of the density on a bond between two like atoms of a non-metal or metalloid to those atoms.", "Electrons between the atoms, as in an electride, count as an atom's unless the density has a maximum there."], "structure": {"cell": {"a": 6.117, "c": 4.81}, "sites": [["Sc", "1a", 0, 0, 0], ["Sc", "1d", "1/3", "2/3", 0.5], ["Mg", "3j", 0.5035, 0.4965, 0], ["Al", "3k", 0.8343, 0.1657, 0.5]], "relaxed_in": "r²SCAN", "starting_structure": "a calculated one from the Open Quantum Materials Database"}, "values": {"mean_charges_e": {"Sc": 1.18, "Mg": 1.28, "Al": -1.77}, "mean_basin_volumes_Å3": {"Sc": 14.0, "Mg": 8.1, "Al": 32.0}, "electrons_outside_the_atoms_per_formula_unit": 0.91}, "ground_state": {"method": "r²SCAN", "program": "our DFT code", "energy_above_hull_meV_per_atom": 105, "magnetic_order": "none"}, "notes_on_the_results": {"notes": ["The density has maxima away from the nuclei, whose 0.91 electrons per formula unit belong to no atom.", "The basins leave out 5% of the cell, where the density is under 0.001 electrons per bohr³ or belongs to no atom."]}, "run_times": {"this_property": ["Our DFT code, r²SCAN single point with Bader charges (8 atoms, 640 k-points): 26 s on 4 vCPUs (Intel Xeon)."]}}